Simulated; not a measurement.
{"formula": "Zr2Pd2AgAuIn2", "space_group": "P-4m2", "property": "Bader charges", "method": {"name": "r²SCAN, with Bader's analysis of the density", "program": "our DFT code", "known_error": "In our tests on over 100 crystals, our DFT code's and VASP's mean charges of an element differed by 0.01 e in the median, and by about 0.3 e at most, in perchlorates, where our DFT code's match a calculation with all the electrons."}, "notes": ["A Bader charge is not an oxidation state: in a salt it's usually smaller, and in an alloy it also counts how the atoms share the space.", "Our own script averages the atoms' charges, and gives any maximum of the density on a bond between two like atoms of a non-metal or metalloid to those atoms.", "Electrons between the atoms, as in an electride, count as an atom's unless the density has a maximum there.", "The values leave out spin–orbit coupling."], "structure": {"cell": {"a": 4.718, "c": 6.666}, "sites": [["Zr", "2g", 0, 0.5, 0.2569], ["Pd", "1a", 0, 0, 0], ["Pd", "1c", 0.5, 0.5, 0.5], ["Ag", "1b", 0.5, 0.5, 0], ["Au", "1d", 0, 0, 0.5], ["In", "2g", 0, 0.5, 0.7553]], "relaxed_in": "r²SCAN", "starting_structure": "a calculated one from the Open Quantum Materials Database"}, "values": {"mean_charges_e": {"Zr": 1.66, "Pd": -1.03, "Ag": -0.67, "Au": -1.18, "In": 0.29}, "mean_basin_volumes_Å3": {"Zr": 14.2, "Pd": 20.7, "Ag": 19.7, "Au": 22.6, "In": 18.1}}, "ground_state": {"method": "r²SCAN", "program": "our DFT code", "energy_above_hull_meV_per_atom": 48, "magnetic_order": "none"}, "run_times": {"this_property": ["Our DFT code, r²SCAN single point with Bader charges (8 atoms, 576 k-points): 44 s on 4 vCPUs (AMD EPYC)."]}}